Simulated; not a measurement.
{"formula": "LiFeCr4O8", "space_group": "F-43m", "property": "lattice thermal conductivity", "of": {"temperature_K": 300}, "method": {"name": "the phonons' Boltzmann equation with three-phonon, four-phonon and isotope scattering but none by spins, and wave-like tunnelling between branches, on forces from r²SCAN+U", "program": "The DFT code, phono3py 4.13 and FourPhonon 1.3, with our own scripts for the force constants", "known_error": "In our test of r²SCAN near 300 K on 44 crystals that are bonded in three dimensions, it lay typically 13% above single crystals' measured values and 50% above polycrystals', and one in ten was off by a factor of 2. None of those was a metal or a magnet, or held hydrogen."}, "notes": ["The conductivity is a mean over directions, for the perfect lattice as it is at 0 K, whether or not that survives to this temperature.", "The force constants were fitted to the forces in 56 randomly displaced supercells, with Born charges found by perturbation theory with PBEsol+U, on the crystal as relaxed in that, with a U of 2.8 eV on Cr and 3.5 eV on Fe.", "The strongest bonds set the cubic forces' share, which says little of a loosely held atom.", "The carriers' medians are weighted by the heat that each mode carries, and that of the free path needn't be the product of the other two. These medians follow whichever modes still carry the heat, so more scattering can raise them.", "Branches are counted from the lowest at each wavevector.", "The phonons' mesh has 729 wavevectors, and a listed mode's share of the heat is that of all its equivalent wavevectors together. The modes nearest Γ also stand for the longer waves that the mesh misses, so their shares, and those of the lowest frequencies, depend on the mesh.", "Tunnelling between branches is in the conductivity, and is left out of the shares of the heat and of the medians.", "The grains' walls are taken to scatter every phonon.", "The crystal is taken as perfectly ordered, and any mixing of its elements on one kind of site, as in a solid solution, would usually lower the conductivity, and greatly if their masses differ widely.", "An element's sites are numbered in the order in which the structure lists them.", "The heat capacity and the diffusivity too are the vibrations' alone.", "Wavevectors q are in the reciprocal axes of the conventional cell.", "The remaining notes are on the crystal's structure and ground state.", "In our tests on oxides, the gap in r²SCAN with a U missed measured ones by 0.5 eV on average, and was about as often too wide as too narrow.", "r²SCAN+U can choose the wrong magnetic order, or give one to a crystal that really has none."], "caution": "The crystal's structure or ground state is in some doubt; see the notes after the results.", "values": {"conductivity_W_per_m_K": 42, "isotopically_pure_conductivity_W_per_m_K": 42, "conductivity_in_100_nm_grains_W_per_m_K": 16, "frequency_below_which_heat_is_carried_in_100_nm_grains_cm-1": {"50%": 122, "90%": 255}, "percent_of_heat_by_the_lowest_three_branches_in_100_nm_grains": 71, "lattice_thermal_diffusivity_mm2_per_s": 14, "isochoric_heat_capacity_MJ_per_m3_K": 2.91, "heat_carriers": {"median_free_path_nm": 230, "median_speed_km_per_s": 4.0, "median_lifetime_ps": 44, "percent_of_heat_capacity_that_carries_half_the_heat": 0.81}, "frequency_below_which_heat_is_carried_cm-1": {"50%": 85, "90%": 197}, "percent_of_heat_by_frequency_cm-1": {"0 to 50": 17, "50 to 75": 27, "75 to 100": 18, "100 to 125": 14, "125 to 150": 9, "150 to 175": 3, "175 to 200": 2, "200 to 225": 4, "225 to 250": 1, "over 250": 4}, "percent_of_heat_by_branch": {"1": 29, "2": 35, "3": 24, "4": 1, "5": 2, "6": 3, "7 to 42": 6}, "modes_that_carry_the_most_heat": [{"branch": 3, "at": "q = (1/9, 1/9, 1/9)", "equivalent_wavevectors": 8, "frequency_cm-1": 63, "speed_km_per_s": 7.9, "lifetime_ps": 98, "percent_of_heat": 8.6}, {"branch": 2, "at": "q = (1/3, 1/9, 1/9)", "equivalent_wavevectors": 24, "frequency_cm-1": 62, "speed_km_per_s": 4.0, "lifetime_ps": 95, "percent_of_heat": 4.4}, {"branch": 1, "at": "q = (1/3, 1/9, 1/9)", "equivalent_wavevectors": 24, "frequency_cm-1": 61, "speed_km_per_s": 4.2, "lifetime_ps": 78, "percent_of_heat": 4.2}, {"branch": 1, "at": "q = (1/9, 1/9, 1/9)", "equivalent_wavevectors": 8, "frequency_cm-1": 31, "speed_km_per_s": 3.9, "lifetime_ps": 180, "percent_of_heat": 3.8}, {"branch": 2, "at": "q = (1/9, 1/9, 1/9)", "equivalent_wavevectors": 8, "frequency_cm-1": 31, "speed_km_per_s": 3.9, "lifetime_ps": 180, "percent_of_heat": 3.8}, {"branch": 3, "at": "q = (2/9, 0, 0)", "equivalent_wavevectors": 6, "frequency_cm-1": 68, "speed_km_per_s": 7.5, "lifetime_ps": 67, "percent_of_heat": 3.6}, {"branch": 2, "at": "q = (2/9, 0, 0)", "equivalent_wavevectors": 6, "frequency_cm-1": 39, "speed_km_per_s": 4.3, "lifetime_ps": 200, "percent_of_heat": 3.6}, {"branch": 1, "at": "q = (2/9, 0, 0)", "equivalent_wavevectors": 6, "frequency_cm-1": 39, "speed_km_per_s": 4.3, "lifetime_ps": 200, "percent_of_heat": 3.6}], "heat_capacity_weighted_anharmonic_linewidth_percent_of_frequency": 0.39, "cubic_forces_at_classical_thermal_displacements_percent_of_harmonic": 15, "four_phonon_percent_of_heat_carrying_phonons_scattering": 4, "tunnelling_percent_of_conductivity": 1}, "structure": {"cell": {"a": 8.289}, "sites": [["Li", "4a", 0, 0, 0], ["Fe", "4c", 0.25, 0.25, 0.25], ["Cr", "16e", 0.6278, 0.6278, 0.6278], ["O", "16e", 0.3832, 0.3832, 0.3832], ["O", "16e", 0.8631, 0.8631, 0.8631]], "relaxed_in": "r²SCAN+U (U = 2.5 eV on Fe and 1 eV on Cr)", "starting_structure": "a calculated one, made by putting other elements into a structure from the Materials Project or the Crystallography Open Database and relaxing it with the learned potential PET-OMat"}, "ground_state": {"method": "r²SCAN+U", "program": "dft", "energy_above_hull_meV_per_atom": 0, "magnetic_order": "ferrimagnetic", "kind_of_order_is_decided_in_this_method": false}, "notes_on_the_results": {"notes": ["The forces are those of the ferrimagnetic state that was calculated, at 0 K. Its spins then have less symmetry than the crystal, so the fit averages the force constants over their domains, and misses the harmonic forces by 7.0%. Heat that the spins carry is left out, and so is their scattering of phonons. That scattering would lower the lattice's part, above all where the spins are disordered. In our test at 300 K, MnF₂, MnO and MnTe, and NiO and Fe₂O₃ with a U, came out at 0.7 to 1.4 times their measured conductivities, but Cr₂O₃ at 3.4 times.", "The conductivity would be 5% higher without four-phonon scattering, and unchanged in the relaxation-time approximation.", "Our own correction for the longest sound waves, which phono3py's mesh samples poorly, gives 14% of the conductivity.", "By the fitted force constants, the lowest optical mode at Γ is 197 cm⁻¹, with 80% of its kinetic energy on Cr and 20% on O (13% on O2); and the lowest mode of the waves that double the cell, at L, is 112 cm⁻¹, moving the atoms mostly across the wavevector, with 56% of its kinetic energy on Cr, 31% on O (16% on O1 and 16% on O2) and 12% on Fe. A mode can be low because its atoms are heavy, so these shares needn't show which atom is held most loosely.", "A separate calculation of its harmonic spectrum, by frozen waves, found no imaginary mode at its own wavevectors.", "The remaining notes are on the crystal's structure and ground state.", "The magnetic order is undecided, since the lowest states are too close to rank with confidence.", "In its magnetic order, a distortion strains the crystal by up to 0.9% and shifts atoms by up to 0.01 Å, which is averaged out in the structure that is given."]}, "run_times": {"this_property": ["Drawing of randomly displaced supercells: 2 s on 4 vCPUs (AMD EPYC).", "r²SCAN+U single point, 60 runs (spin-polarised): from 14 s (42 atoms, 12 k-points) to 75 s (70 atoms, 16 k-points) on 16 vCPUs (Intel Xeon), summing to 36 min.", "PBEsol+U single point, 2 runs (14 atoms, spin-polarised): 11 s (4×4×4 k-mesh) and 39 s (7×7×7 k-mesh) on 4 vCPUs (Intel Xeon).", "PBEsol+U relaxation (14 atoms, 4×4×4 k-mesh, spin-polarised, 6 steps): 28 s on 4 vCPUs (Intel Xeon).", "PBEsol+U single point with band energies (14 atoms, 7×7×7 k-mesh, bands at 62 k-points, spin-polarised): 20 s on 16 vCPUs (Intel Xeon).", "PBEsol+U single point with band energies, 2 runs (14 atoms, 7×7×7 k-mesh, spin-polarised): 27 s (bands at 11 k-points) and 31 s (bands at 20 k-points) on 4 vCPUs (Intel Xeon).", "PBEsol+U DFPT permittivity and Born charges with their ground state (14 atoms, 196 k-points, further k-points of its own for the field's response, spin-polarised): 48 s on 16 vCPUs (Intel Xeon).", "phono3py and FourPhonon, phonon Boltzmann transport with three-phonon scattering and randomly sampled four-phonon processes, after a fit of force constants to given forces (14 atoms, 729 three-phonon q-points): 98 s on 16 vCPUs (AMD EPYC).", "Together these used 10 vCPU-hours."]}}